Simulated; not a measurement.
{"material": "amorphous Al₂Ti₂O₇ on monolayer WS₂", "family": "amorphous insulators on monolayer channels", "design": {"channel": "WS2", "host": "Ti", "guest": "Al", "share": 0.5, "nitrogen": 0}, "what": "one cell of amorphous Al₂Ti₂O₇", "formula": "Al20Ti20O70", "method": "Quenched from the melt with the learned potential PET-MAD, which also gave the vibrations, and relaxed with its cell in r²SCAN (our DFT code). The gap with vibrations is from one snapshot, so its difference from the gap at rest is noisy. A gap is at Γ. It passes over one filled level for every 20 anions, and up to as many empty ones that are spread over fewer than ten atoms. The optical permittivity is from r²SCAN in VASP.", "check_against_measurements": {"summary": "This method failed its check, against 20 barriers for holes by photoemission on MoS₂ and WS₂ of one or more layers. A change of insulator was 1.31 eV off (root mean square), where 0.5 was allowed and predicting no change gives 1.28. The values were 1.0 eV off, and the worst, one each of TiO₂ and ZnO, 2.5 eV. Three changes of channel on silica were 0.95 eV off, against 0.57. Six conduction edges by internal photoemission were from 0.4 eV too low to 1.4 eV too high. These figures are from before hydrogen was tethered to the anions in the melt. The channel's gap, which the barrier for electrons subtracts, is unchecked, as are the density, the permittivity and the bonds.", "properties": {}}, "caveats": ["By our own rule, a cell is partly crystallised if its cations' strongest Bragg peak is over half a perfect crystal's. Glassy ones have 0.15 to 0.4 of it, and some lie between.", "The hybrid's gaps of these glasses can miss those of real films by about 2 eV either way. Silica's is 9.9 eV against a measured 8.9 (Afanas'ev and Stesmans, 2000)."], "quench_ps": 13.8, "partly_crystallised": false, "density_g_cm3": 3.217, "optical_permittivity_zz": 3.78, "gap_ev": {"r2scan": 3.376, "hse06": 4.623, "dielectric_dependent_pbe0": 5.538, "dielectric_dependent_pbe0_with_vibrations": 5.494}, "cations": {"Al": {"anions_around": 4.65, "median_bond_angstrom": 1.811}, "Ti": {"anions_around": 5.5, "median_bond_angstrom": 1.93}}, "largest_force_left_ev_angstrom": 0.046, "structure_from_learned_potential": {"lattice_angstrom": [[11.11, 0.0, 0.0], [0.0, 11.11, 0.0], [0.0, 0.0, 11.11]], "sites_fractional": [["Al", 0.1509, 0.857, 0.3113], ["O", 0.717, 0.4175, 0.3246], ["O", 0.6133, 0.6714, 0.8732], ["Ti", 0.6741, 0.5196, 0.9481], ["O", 0.8441, 0.792, 0.0443], ["Ti", 0.4584, 0.002, 0.9247], ["O", 0.5219, 0.803, 0.2134], ["O", 0.4964, 0.7875, 0.464], ["Ti", 0.8454, 0.0978, 0.5566], ["O", 0.5229, 0.4033, 0.4875], ["O", 0.9288, 0.35, 0.3926], ["O", 0.2917, 0.7672, 0.1028], ["O", 0.2007, 0.2046, 0.3569], ["Ti", 0.6702, 0.3936, 0.5874], ["O", 0.7683, 0.4447, 0.0784], ["Al", 0.9142, 0.8692, 0.9022], ["O", 0.303, 0.8673, 0.587], ["Ti", 0.2951, 0.2766, 0.6887], ["O", 0.253, 0.1256, 0.592], ["O", 0.5591, 0.3339, 0.1601], ["Ti", 0.3855, 0.8751, 0.1691], ["O", 0.5704, 0.575, 0.3042], ["O", 0.7727, 0.2597, 0.5269], ["Ti", 0.7368, 0.5531, 0.2159], ["O", 0.4252, 0.2018, 0.7528], ["Al", 0.9997, 0.4567, 0.2976], ["O", 0.3225, 0.9695, 0.0165], ["Al", 0.2112, 0.8517, 0.9943], ["O", 0.0381, 0.5368, 0.8066], ["Ti", 0.3987, 0.304, 0.0874], ["O", 0.9244, 0.8015, 0.3766], ["O", 0.0169, 0.3338, 0.9482], ["Ti", 0.9464, 0.3407, 0.5674], ["Al", 0.0296, 0.0003, 0.1096], ["Ti", 0.6016, 0.694, 0.7142], ["O", 0.5892, 0.3807, 0.9318], ["Al", 0.932, 0.9635, 0.372], ["Al", 0.2145, 0.3634, 0.3086], ["O", 0.9088, 0.5703, 0.2362], ["O", 0.0586, 0.9003, 0.9887], ["O", 0.7974, 0.5254, 0.8445], ["O", 0.9127, 0.0327, 0.8505], ["Al", 0.4291, 0.5414, 0.5938], ["O", 0.7531, 0.867, 0.8638], ["O", 0.4737, 0.1715, 0.9856], ["Ti", 0.5623, 0.2311, 0.8433], ["Al", 0.3355, 0.7714, 0.4594], ["O", 0.0067, 0.1438, 0.0537], ["O", 0.9318, 0.2768, 0.7488], ["O", 0.1904, 0.2931, 0.8025], ["Al", 0.6836, 0.9588, 0.7595], ["Al", 0.6801, 0.7819, 0.9873], ["O", 0.0722, 0.7645, 0.2031], ["Al", 0.1068, 0.6782, 0.7977], ["O", 0.912, 0.9377, 0.5527], ["O", 0.5984, 0.0676, 0.8307], ["Al", 0.1369, 0.1176, 0.4806], ["O", 0.8408, 0.0948, 0.3937], ["O", 0.7774, 0.704, 0.6742], ["O", 0.0907, 0.9845, 0.4047], ["O", 0.0055, 0.1727, 0.5516], ["Ti", 0.7055, 0.291, 0.0853], ["Ti", 0.5996, 0.7381, 0.3384], ["O", 0.9694, 0.7537, 0.8033], ["O", 0.3332, 0.6107, 0.4862], ["O", 0.7931, 0.2278, 0.1976], ["O", 0.6358, 0.3108, 0.7127], ["O", 0.7106, 0.0246, 0.6175], ["Ti", 0.1456, 0.6088, 0.5163], ["Al", 0.5994, 0.9092, 0.5249], ["O", 0.3684, 0.3728, 0.2717], ["O", 0.0925, 0.3723, 0.1979], ["O", 0.342, 0.4212, 0.6447], ["O", 0.4042, 0.0657, 0.2474], ["O", 0.4301, 0.6731, 0.7027], ["Ti", 0.8855, 0.591, 0.7249], ["O", 0.9773, 0.6449, 0.5648], ["Al", 0.2541, 0.1135, 0.2297], ["Al", 0.3147, 0.7816, 0.7246], ["O", 0.2423, 0.2188, 0.1122], ["Al", 0.0953, 0.2769, 0.0704], ["O", 0.6238, 0.9681, 0.3671], ["Al", 0.78, 0.2612, 0.355], ["O", 0.5929, 0.5483, 0.6282], ["O", 0.6048, 0.2235, 0.3619], ["O", 0.0786, 0.4107, 0.6156], ["O", 0.4801, 0.0338, 0.5304], ["Ti", 0.9132, 0.7647, 0.2011], ["O", 0.5851, 0.8567, 0.6816], ["O", 0.7487, 0.7171, 0.2624], ["Ti", 0.5361, 0.4008, 0.3253], ["O", 0.1594, 0.7427, 0.4322], ["O", 0.6634, 0.6349, 0.0744], ["O", 0.7554, 0.213, 0.9431], ["O", 0.1658, 0.9877, 0.1935], ["Ti", 0.8676, 0.7778, 0.5325], ["O", 0.7123, 0.7925, 0.4795], ["O", 0.8289, 0.4638, 0.615], ["Al", 0.0566, 0.3776, 0.7979], ["O", 0.3117, 0.8569, 0.3237], ["O", 0.2238, 0.7669, 0.8614], ["Al", 0.3607, 0.0103, 0.6328], ["O", 0.1947, 0.6699, 0.6672], ["O", 0.1355, 0.4834, 0.3862], ["O", 0.3476, 0.4134, 0.0055], ["Ti", 0.9127, 0.1877, 0.8963], ["O", 0.3789, 0.9435, 0.7812], ["O", 0.5496, 0.8883, 0.9956], ["Ti", 0.5212, 0.0847, 0.3705], ["O", 0.9208, 0.9483, 0.2112]]}, "structure_after_r2scan": {"lattice_angstrom": [[11.026, 0.05, -0.516], [0.05, 10.679, -0.099], [-0.516, -0.099, 11.496]], "sites_fractional": [["Al", 0.1469, 0.8612, 0.3161], ["O", 0.712, 0.4188, 0.3259], ["O", 0.5986, 0.6599, 0.8802], ["Ti", 0.6731, 0.511, 0.9476], ["O", 0.8458, 0.7829, 0.0411], ["Ti", 0.4716, 0.0032, 0.9347], ["O", 0.5079, 0.8162, 0.2099], ["O", 0.5026, 0.7866, 0.4649], ["Ti", 0.8598, 0.0907, 0.566], ["O", 0.5276, 0.4245, 0.4887], ["O", 0.927, 0.3472, 0.3808], ["O", 0.2705, 0.7665, 0.1047], ["O", 0.1998, 0.2131, 0.3534], ["Ti", 0.6771, 0.3906, 0.5927], ["O", 0.7505, 0.4274, 0.0847], ["Al", 0.9096, 0.8469, 0.9054], ["O", 0.3182, 0.8784, 0.5932], ["Ti", 0.2804, 0.288, 0.6852], ["O", 0.2543, 0.1335, 0.5856], ["O", 0.5476, 0.3545, 0.1589], ["Ti", 0.3615, 0.8809, 0.1799], ["O", 0.5634, 0.5854, 0.2986], ["O", 0.7826, 0.2663, 0.5214], ["Ti", 0.717, 0.5529, 0.2141], ["O", 0.4202, 0.1828, 0.7391], ["Al", 0.9926, 0.4567, 0.2925], ["O", 0.3328, 0.9682, 0.0192], ["Al", 0.215, 0.8534, 0.9832], ["O", 0.0514, 0.5199, 0.7917], ["Ti", 0.3892, 0.31, 0.0861], ["O", 0.9173, 0.8152, 0.3731], ["O", 0.0147, 0.3302, 0.9359], ["Ti", 0.9535, 0.3468, 0.5456], ["Al", 0.0238, 0.9938, 0.1043], ["Ti", 0.6244, 0.704, 0.7301], ["O", 0.5685, 0.3876, 0.9085], ["Al", 0.923, 0.9766, 0.3471], ["Al", 0.2138, 0.3744, 0.3059], ["O", 0.8954, 0.5714, 0.2325], ["O", 0.0571, 0.8978, 0.9842], ["O", 0.801, 0.5308, 0.856], ["O", 0.8672, 0.0116, 0.8526], ["Al", 0.445, 0.5429, 0.5985], ["O", 0.7451, 0.8228, 0.8495], ["O", 0.5004, 0.1802, 0.9937], ["Ti", 0.5638, 0.2308, 0.8261], ["Al", 0.3417, 0.7789, 0.4694], ["O", 0.9943, 0.1434, 0.0491], ["O", 0.9362, 0.2376, 0.7461], ["O", 0.2092, 0.2861, 0.8152], ["Al", 0.7122, 0.9665, 0.7709], ["Al", 0.6804, 0.7716, 0.9861], ["O", 0.0635, 0.76, 0.2142], ["Al", 0.1228, 0.667, 0.7914], ["O", 0.9312, 0.933, 0.576], ["O", 0.6051, 0.0624, 0.8353], ["Al", 0.1392, 0.127, 0.4714], ["O", 0.828, 0.0888, 0.4009], ["O", 0.794, 0.7015, 0.6633], ["O", 0.0819, 0.9955, 0.3918], ["O", 0.0091, 0.176, 0.5377], ["Ti", 0.6721, 0.271, 0.0809], ["Ti", 0.5978, 0.7582, 0.3371], ["O", 0.9807, 0.7373, 0.8125], ["O", 0.3352, 0.6117, 0.4932], ["O", 0.756, 0.2062, 0.1994], ["O", 0.6415, 0.2913, 0.7025], ["O", 0.7253, 0.0332, 0.6277], ["Ti", 0.1519, 0.6165, 0.5136], ["Al", 0.6055, 0.9134, 0.5331], ["O", 0.3637, 0.3784, 0.2701], ["O", 0.0832, 0.3781, 0.1936], ["O", 0.3612, 0.4234, 0.6573], ["O", 0.3967, 0.0721, 0.2521], ["O", 0.4482, 0.6818, 0.6987], ["Ti", 0.8866, 0.5847, 0.7436], ["O", 0.9847, 0.6328, 0.5402], ["Al", 0.2472, 0.1236, 0.2308], ["Al", 0.3274, 0.7885, 0.7264], ["O", 0.2341, 0.2215, 0.1096], ["Al", 0.0855, 0.2817, 0.0671], ["O", 0.6126, 0.9679, 0.374], ["Al", 0.7659, 0.2536, 0.3539], ["O", 0.6126, 0.5442, 0.6514], ["O", 0.5947, 0.2319, 0.3657], ["O", 0.1024, 0.3737, 0.622], ["O", 0.4848, 0.0436, 0.5356], ["Ti", 0.9043, 0.7573, 0.2042], ["O", 0.5992, 0.8661, 0.6805], ["O", 0.7376, 0.7254, 0.2588], ["Ti", 0.5322, 0.4121, 0.3277], ["O", 0.1606, 0.7575, 0.4403], ["O", 0.6567, 0.6307, 0.0735], ["O", 0.7509, 0.2292, 0.9352], ["O", 0.1646, 0.9881, 0.1927], ["Ti", 0.8791, 0.7755, 0.5269], ["O", 0.7193, 0.7995, 0.4775], ["O", 0.8466, 0.4537, 0.6288], ["Al", 0.0624, 0.3518, 0.792], ["O", 0.3084, 0.8594, 0.3328], ["O", 0.2372, 0.7676, 0.8567], ["Al", 0.3784, 0.0301, 0.6476], ["O", 0.2014, 0.6729, 0.6664], ["O", 0.1314, 0.4848, 0.3864], ["O", 0.3333, 0.4272, 0.0117], ["Ti", 0.8992, 0.1841, 0.8939], ["O", 0.3897, 0.9434, 0.7909], ["O", 0.5748, 0.8955, 0.0007], ["Ti", 0.5103, 0.09, 0.3821], ["O", 0.9127, 0.9551, 0.1959]]}, "run_times": ["r²SCAN and HSE06 on the channel in our DFT code, 2 runs (3 to 12 atoms): 22 to 28 s each on 16 vCPUs (AMD EPYC, Intel Xeon).", "melt, quench and vibrations of the glass with PET-MAD, 6 runs (110 atoms): 818 to 1,363 s each on 4 vCPUs (Intel Xeon).", "r²SCAN relaxation of the glass in our DFT code, 6 runs (110 atoms): 114 to 442 s each on 16 vCPUs (AMD EPYC, Intel Xeon).", "levels of the glass in our DFT code, once with HSE06 and twice with dielectric-dependent PBE0, 6 runs (110 atoms): 258 to 387 s each on 16 vCPUs (AMD EPYC, Intel Xeon).", "melt and quench of the film with PET-MAD, 16 runs (133 atoms): 1,042 to 1,941 s each on 4 vCPUs (Intel Xeon).", "relaxation of the sheet on the film with PET-MAD and D3, 16 runs (169 atoms): 486 to 918 s each on 4 vCPUs (AMD EPYC).", "r²SCAN+rVV10 relaxation of the stack in our DFT code, 16 runs (169 atoms): 56 to 456 s each on 16 vCPUs (AMD EPYC, Intel Xeon)."]}